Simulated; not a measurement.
{"material": "amorphous Ge₁₉Te₄₇S₃₄", "nominal_atomic_percent": {"Ge": 19.0, "S": 34.0, "Te": 47.0}, "how_its_cells_were_made": "A learned potential (a NEP) cooled 6 melts of about 100 atoms (starting temperature 1200 K) at 0.7 K/ps, under 0.3 GPa, and another, PET-MAD, annealed them. VASP, in r²SCAN+rVV10 without spin, then relaxed each glass's atoms and volume at 0 K. The melts were cooled under a load, which was chosen to bring six trial glasses near their measured densities. So fast a quench leaves more disorder than a real glass has, and the composition may really crystallise or unmix.", "cells": 6, "density": {"method": "The volume that VASP's r²SCAN+rVV10 gave after the learned potential's quench.", "known_error": "It was about 4% under the measured density in 32 chalcogenide glasses and films.", "g_per_cm3": 4.41}, "thermal_conductivity": {"method": "Calculated by the harmonic theory of Allen and Feldman, in r²SCAN+rVV10 without spin, by our plane-wave PAW DFT code. That relaxed each cell's atoms again at its volume, to 0.003 eV/Å, and found its force constants by perturbation theory, at 300 eV and Γ. They were interpolated to 4×4×4 wavevectors, with the long-ranged forces of the Born charges. Those forces are left out in cells 1, 3, 4 and 6, and the levels there are smeared by 0.05 eV. A mode's diffusivity sums its couplings to the others by the heat flux, and we gave that sum's delta function a Gaussian's standard deviation of 0.41 to 0.43 meV, which is four spacings of the lower half of the modes. The modes have Bose–Einstein statistics, and the structure is frozen at every temperature. Anharmonicity, the long free paths of sound waves, any electrons' heat and a film's interfaces are left out.", "known_error": "It usually reads low, and it failed its check on changes. For about 35 chalcogenide glasses and films at room temperature, it gave a median of about 0.75 of the measured value, and 0.6 to 1.15 for eight in ten. Most bulk selenides read about 0.7, as did Ge₂Sb₂Te₅, the best-measured film, while one laboratory's films and two Te-rich glasses mostly read high. It followed the changes among bulk Ge–Ga–Se glasses, but among like tellurides it did worse than assuming none. Other temperatures are unchecked, and many such glasses soften or crystallise below 600 K.", "numerical_tests": "In tests on about ten chalcogenide cells, another k-point moved the value at 300 K by up to 4%, and the recommended 500 eV by about 1% at most. Leaving out the Born charges' forces lowered it by 2 to 6%. VASP's force constants, with our own sum, gave 7% more in one cell. Twice the atoms moved GeSe₂'s by −1 ± 3%.", "cautions": ["Some of these results are doubtful; see the notes after them."], "at_300_k_w_per_m_k": 0.127, "its_standard_error_over_the_cells": 0.001, "by_cell_at_300_k_w_per_m_k": {"1": 0.13, "2": 0.126, "3": 0.13, "4": 0.124, "5": 0.122, "6": 0.13}, "thermal_diffusivity_at_300_k_mm2_per_s": 0.105, "by_temperature_w_per_m_k": {"100 K": 0.115, "150 K": 0.122, "200 K": 0.125, "250 K": 0.126, "300 K": 0.127, "400 K": 0.128, "500 K": 0.129, "600 K": 0.129}, "notes_on_the_results": {"cautions": ["In cells 1, 3 and 5, some interpolated modes away from Γ are imaginary, and are left out.", "Cell 3: Its response to a field was very uneven, or off by over 10% by the program's estimate, so it was run again without the field."]}}, "minimum_thermal_conductivity": {"method": "Cahill and Pohl's formula, for comparison, with the speeds of sound from Voigt's averages of VASP's r²SCAN+rVV10 elastic constants. For those a learned potential proposed how the ions follow a strain.", "known_error": "It reads high. For about 35 chalcogenides, the value at 300 K was a median 1.3 times the measured one, and 1.1 to 2.1 for eight in ten. Such cells' Young's moduli average about 14% under the measured ones, so the speeds are probably a little low.", "longitudinal_and_transverse_speeds_km_per_s": [2.29, 1.27], "at_300_k_w_per_m_k": 0.26, "at_high_temperature_w_per_m_k": 0.27}, "thermodynamics": {"method": "Our harmonic sums over the same r²SCAN+rVV10 modes of our DFT code, at constant volume.", "known_error": "They weren't checked against measurements. They leave out anharmonicity, expansion, the glass transition and the configurational entropy.", "heat_capacity_j_per_g_k": {"100 K": 0.196, "150 K": 0.233, "200 K": 0.254, "250 K": 0.266, "300 K": 0.274, "400 K": 0.282, "500 K": 0.286, "600 K": 0.289}, "vibrational_entropy_at_300_k_j_per_k_and_mole_of_atoms": 40.7, "zero_point_energy_mev_per_atom": 29.8}, "vibrations": {"method": "Our sums over the same harmonic r²SCAN+rVV10 modes and Allen–Feldman diffusivities of our DFT code, with the cells pooled. A participation ratio is 1 where all atoms share a mode's energy equally.", "known_error": "They weren't checked against measurements. In four cells of various glasses, VASP's wavenumbers agreed within about 5 cm⁻¹ (root mean square). So small a cell describes the lowest band poorly, and overstates a localised mode's participation ratio.", "columns": ["per cent of the modes", "their mean diffusivity in mm²/s", "per cent of the conductivity at 300 K", "their mean participation ratio at Γ", "per cent of the infrared intensity at Γ, by the Born charges of cells 2 and 5"], "by_wavenumber_per_cm": {"0 to 50": [18.5, 0.266, 49.9, 0.34, 3.1], "50 to 100": [23.5, 0.137, 32.5, 0.34, 7.1], "100 to 150": [16.3, 0.058, 9.3, 0.24, 9.1], "150 to 200": [15.1, 0.031, 4.5, 0.17, 6.4], "200 to 250": [4.1, 0.012, 0.4, 0.07, 5.2], "250 to 300": [1.0, 0.002, 0.0, 0.03, 3.9], "300 to 350": [7.2, 0.016, 0.9, 0.08, 20.4], "350 to 400": [9.5, 0.025, 1.8, 0.13, 35.2], "400 to 450": [4.7, 0.015, 0.5, 0.1, 9.6], "450 to 500": [0.1, 0.0, 0.0, 0.02, 0.0]}}, "run_times": ["r²SCAN+rVV10 relaxation, perturbation theory and Allen–Feldman sums in our DFT code, 4 runs (100 atoms): 779 to 846 s each on 16 vCPUs (AMD EPYC).", "r²SCAN+rVV10 relaxation, perturbation theory with a field and Allen–Feldman sums in our DFT code, 3 runs (100 atoms): 853 to 977 s each on 16 vCPUs (AMD EPYC)."]}